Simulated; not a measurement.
{"formula": "Al4SnO7", "space_group": "Pmn2_1", "property": "point defect", "of": {"defect": "V on Al's site", "site": ["Al", "4b", 0.2443, 0.6732, 0.0139]}, "method": {"name": "HSE06 supercell at one k-point, with the atoms held where r²SCAN left them after a search in PBEsol, and corrected for its size", "program": "VASP 6.6.1, with our DFT code for the band gap and the permittivities, and pydefect 0.10.1 for the correction", "known_error": "Twelve levels of V to Ni in five semiconductors, none an oxide or halide, lay 0.2 eV too near the valence band on average and up to 0.75."}, "notes": ["Where V has a partly filled d or f shell, its levels are less sure, since its structures and spins come from semilocal functionals, and a hybrid too can misplace such a shell.", "Only the nearest neighbours are listed, so longer bonds may be left out.", "The remaining notes are on the crystal's structure and ground state.", "The gap in r²SCAN is typically 20 to 30% too narrow, by our tests."], "caution": "Some of these results are doubtful; see the notes after them.", "values": {"host_band_gap_eV": 4.67, "stable_charges": [2, 1, 0, -1, -2], "transition_levels": [{"charges": "+2/+1", "above_valence_band_eV": 0.49, "below_conduction_band_eV": 4.17}, {"charges": "+1/0", "above_valence_band_eV": 1.55, "below_conduction_band_eV": 3.12}, {"charges": "0/-1", "above_valence_band_eV": 4.31, "below_conduction_band_eV": 0.36}, {"charges": "-1/-2", "above_valence_band_eV": 4.36, "below_conduction_band_eV": 0.31}]}, "structure": {"cell": {"a": 12.64, "b": 5.177, "c": 4.966}, "sites": [["Al", "4b", 0.1207, 0.1699, 0], ["Al", "4b", 0.2443, 0.6732, 0.0139], ["Sn", "2a", 0, 0.6663, 0.3401], ["O", "2a", 0, 0.3104, 0.1005], ["O", "4b", 0.1237, 0.8375, 0.0835], ["O", "4b", 0.1479, 0.1957, 0.6646], ["O", "4b", 0.2199, 0.3643, 0.1676]], "relaxed_in": "r²SCAN", "starting_structure": "a calculated one from the Alexandria database"}, "ground_state": {"method": "r²SCAN", "program": "our DFT code", "energy_above_hull_meV_per_atom": 110, "magnetic_order": "none"}, "notes_on_the_results": {"notes": ["Charges from +2 to −4 were calculated, in a supercell of 96 atoms whose images lie 10.4 Å apart. There, at one mean-value k-point, away from Γ, VASP relaxed 44 defect structures with PBEsol, and then, with r²SCAN, the best at each charge that the defect held. A relaxation stops, often at its first step in the second functional, once it is predicted to gain under 4 meV more in the first or 8 meV in the second, and that gain is counted. One that runs out of steps may have up to 50 meV left. The size correction (after Kumagai and Oba) uses a static permittivity of 5.7 to 8.5 by axis. Of two sites it is on the one that is lowest at a charge of +2, by 0.04 eV in PBEsol. Its other charges were started only there, and on another site its levels may differ.", "VASP then ran HSE06 on six of the defect's structures and on the perfect cell, with the atoms held. Those are the states that were stable in r²SCAN or might become so, with any other spin that lay lowest in PBEsol but that neither of the two could hold, and the hybrid hasn't tested any other charge. The valence-band top is the perfect cell's highest level, moved by r²SCAN's step from its k-point to the true top, and the gap of 4.7 eV is HSE06's by our DFT code. These values leave out spin–orbit coupling, which narrows the ground state's gap by 0.02 eV.", "As the Fermi level rises through the gap, the defect's charge goes from +2 to +1, then 0, then −1, then −2. (+2/+1) lies 0.49 eV above the valence-band top and 4.17 eV below the conduction-band bottom. (+1/0) lies 1.55 eV above the valence-band top and 3.12 eV below the conduction-band bottom. (0/−1) lies 4.31 eV above the valence-band top and 0.36 eV below the conduction-band bottom. (−1/−2) lies 4.36 eV above the valence-band top and 0.31 eV below the conduction-band bottom.", "Counting from the valence-band top, the study from r²SCAN's energies, in the same gap, has (+2/+1) at 0.99 eV; (+1/0) at 1.89 eV; (0/−1) at 4.27 eV; (−1/−2) at 4.40 eV.", "At a charge of +2, it has 4 O at 1.69 to 1.85 Å, where Al had 4 O at 1.70 to 1.80 Å, and lies 0.3 Å off the site, and one O atom has moved 0.9 Å towards the defect's site. At a charge of +1, with one unpaired electron and 92% of the atoms' spin on one V, it has 4 O at 1.77 to 1.90 Å, where Al had 4 O at 1.70 to 1.80 Å, and lies 0.3 Å off the site, and one O atom has moved 0.8 Å towards the defect's site. At a charge of 0, with two unpaired electrons and 98% of the atoms' spin on one V, it has 4 O at 1.80 to 1.98 Å, where Al had 4 O at 1.70 to 1.80 Å. At a charge of −1, with three unpaired electrons and 86% of the atoms' spin on one V, it has 4 O at 1.84 to 2.08 Å, where Al had 4 O at 1.70 to 1.80 Å. At a charge of −2, with four unpaired electrons and 85% of the atoms' spin on one V, it has 4 O at 1.98 to 2.16 Å, where Al had 4 O at 1.70 to 1.80 Å, and lies 0.5 Å off the site, and one O atom has moved 1.2 Å off its site.", "At a charge of +2, HSE06 leaves a force of 1.0 eV/Å, net of any in the perfect cell, on an atom, so that state might gain up to some tenths of an eV by relaxing.", "The charge −1 is stable by only 0.03 eV, which is within this method's error, so it may not be stable at all. In the study in r²SCAN, the last electron at a charge of −1 and −2 is bound hardly more deeply, if at all, than one that traps itself in the perfect crystal, which gains 0.46 eV with its self-interaction avoided. So it may belong or pass to the host, and those charges may not be stable. HSE06 often makes so wide a gap too narrow, by a few tenths of an eV or, in the widest, by over 2 eV, so levels may lie further from one edge or both than is given, and one just inside the true gap may be missed."]}, "run_times": {"this_property": ["Our DFT code, r²SCAN single point (24 atoms, 32 k-points): 14 s on 4 vCPUs (AMD EPYC).", "Our DFT code, HSE06 single point with band energies (24 atoms, 18 k-points, bands at 1 k-point): 74 s on 16 vCPUs (AMD EPYC).", "Our DFT code, r²SCAN single point with band energies (24 atoms, 64 k-points, bands at 4 k-points): 19 s on 4 vCPUs (AMD EPYC).", "Our DFT code, r²SCAN DFPT Γ-point phonons, permittivity and Born charges with their ground state (24 atoms, 32 k-points, further k-points of its own for the field's response): 62 s on 16 vCPUs (AMD EPYC).", "pydefect, finite-size charge corrections, 47 runs: 2 to 3 s each on 4 vCPUs, summing to 1.9 min.", "Its runs, timed or not, include those on the perfect crystal, and the semilocal search for the defect's structures."]}}